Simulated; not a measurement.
{"formula": "ScMgPt2Ga2", "space_group": "P-3m1", "property": "relaxed structure and formation energy", "method": {"name": "r²SCAN", "program": "our DFT code", "known_error": "On alloys and other crystals with few anions or none in our tests, it missed measured formation enthalpies by 0.05 eV per atom and volumes by 1.5% on average. Its competing phases and elements may have used any of our builds. Put on one zero, their energies agreed within 0.13 meV per atom in nine of ten, but about one magnetic run in fifty ended in another state."}, "notes": ["A learned potential took the relaxation's first steps, and DFT finished it. No distortion of lower symmetry was looked for, except any that an order of spins or orbitals brings, so the crystal may be unstable against one.", "The values with spin–orbit coupling rest on a further run, with no atom moved. All the others leave it out. In our tests on six compounds, our DFT code and VASP differed by 0.01 eV per atom on average in the coupling's effect on the formation energy.", "The hull is built from a list of measured and predicted phases of these elements, in the same method. Most of those were relaxed by a learned potential and then loosely by DFT, which in a few left the potential's cell as it was.", "In our tests the cohesive energies of 22 transition metals missed by 0.4 eV per atom on average, and a compound carries its elements' errors in proportion.", "The states at the Fermi level are averaged over about 0.1 eV.", "The formation energy is relative to hcp Sc (ferromagnetic in r²SCAN, unlike the real metal; the moments lower that metal by about 40 meV per Sc atom), hcp Mg, fcc Pt and α-Ga.", "Our list of phases has no other structure of this formula, so none was compared."], "values": {"formation_energy_eV_per_atom": -0.932, "energy_above_hull_meV_per_atom": 35, "cohesive_energy_eV_per_atom": 4.73, "band_gap_eV": 0.0, "states_at_fermi_level_per_eV_per_atom": 0.41, "unenhanced_sommerfeld_coefficient_mJ_per_K2_per_mol_of_atoms": 0.97, "density_g_per_cm3": 9.94, "volume_Å3_per_atom": 16.68, "magnetic_order": "none", "formation_energy_with_spin_orbit_eV_per_atom": -0.918, "band_gap_with_spin_orbit_eV": 0.0, "states_at_fermi_level_with_spin_orbit_per_eV_per_atom": 0.42, "dimensions_of_bonding": 3, "is_polar": false, "nearest_neighbours_Å": {"Pt–Ga": 2.52, "Mg–Ga": 2.9, "Sc–Pt": 2.95}, "neighbours": {"Sc": "6 Pt at 2.95 Å, 6 Ga at 2.98 Å and 2 Mg at 3.04 Å", "Mg": "6 Ga at 2.90 Å, 6 Pt at 2.93 Å and 2 Sc at 3.04 Å", "Pt": "5 Ga (3 at 2.52, 1 at 2.94 and 1 at 3.13 Å), 3 Mg at 2.93 Å and 3 Sc at 2.95 Å", "Ga": "5 Pt (3 at 2.52, 1 at 2.94 and 1 at 3.13 Å), 3 Mg at 2.90 Å and 3 Sc at 2.98 Å"}, "shortest_distances_of_other_pairs_Å": {"Ga–Ga": 3.84, "Pt–Pt": 3.91}, "lowest_mixture_of_other_formulas": [{"formula": "MgPtGa", "space_group": "Pnma", "share_of_atoms": 0.5, "formation_energy_eV_per_atom": -0.782, "structure_is_by_analogy": true}, {"formula": "ScPtGa", "space_group": "Pnma", "share_of_atoms": 0.5, "formation_energy_eV_per_atom": -1.152, "structure_is_from": "the Materials Project"}], "energy_above_that_mixture_meV_per_atom": 35}, "structure": {"cell": {"a": 4.363, "c": 6.072}, "sites": [["Sc", "1a", 0, 0, 0], ["Mg", "1b", 0, 0, 0.5], ["Pt", "2d", "1/3", "2/3", 0.2539], ["Ga", "2d", "1/3", "2/3", 0.7382]], "relaxed_in": "r²SCAN", "before_relaxation": {"source": "a calculated one from the Alexandria database", "space_group": "P-3m1", "cell": {"a": 4.401, "c": 6.099}, "sites": [["Sc", "1a", 0, 0, 0], ["Mg", "1b", 0, 0, 0.5], ["Pt", "2d", "1/3", "2/3", 0.2527], ["Ga", "2d", "1/3", "2/3", 0.7428]]}}, "notes_on_the_results": {"notes": ["No lower state came from starting with parallel or opposed spins."]}, "run_times": {"relaxation_and_ground_state": ["The learned potential PET-MAD, first guess at the structure, which DFT may not use (6 atoms): 10 s on 4 vCPUs (Intel Xeon).", "Our DFT code, r²SCAN single point, 7 runs: from 8 s (6 atoms, 384 k-points, light settings) to 20 s (12 atoms, 192 k-points, spin-polarised, light settings) on 4 vCPUs (AMD EPYC), summing to 84 s.", "Our DFT code, r²SCAN single point, 2 runs (12 atoms, 192 k-points, spin-polarised, light settings): 11 to 13 s each on 16 vCPUs (AMD EPYC).", "Our DFT code, r²SCAN relaxation (6 atoms, 450 k-points, 7 steps): 18 s on 4 vCPUs (AMD EPYC).", "Our DFT code, r²SCAN single point with band energies (6 atoms, 486 k-points, bands at 231 k-points): 16 s on 4 vCPUs (AMD EPYC).", "Our DFT code, r²SCAN single point with density of states (6 atoms, 240 k-points, 1,920-point k-mesh for the density of states): 13 s on 4 vCPUs (AMD EPYC).", "Our DFT code, r²SCAN+SOC single point with density of states (6 atoms, 240 k-points, 1,920-point k-mesh for the density of states): 17 s on 16 vCPUs (AMD EPYC).", "Together these used 20 vCPU-minutes."]}}